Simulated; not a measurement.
{"formula": "BiNbO4", "space_group": "P-1", "property": "point defect", "of": {"defect": "Cl on O's site", "site": ["O", "2i", 0.4943, 0.104, 0.3219]}, "method": {"name": "r²SCAN supercell at one k-point, searched from several starting structures in PBEsol, relaxed in VASP, given its energies by single points in our DFT code, corrected for its size, and set against HSE06's band edges", "program": "VASP 6.6.1 for the supercells' structures, with our DFT code for their energies, our DFT code for the band edges and the permittivity, and pydefect 0.10.1 for the correction", "known_error": "Twenty donors' levels were 0.15 eV from measured ones on average, but the seven deeper than 0.1 eV were 0.4 off and the worst 1.4; formation energies were 0.5 eV off for Schottky and Frenkel pairs, nearly all in halides, and a like calculation of neutral oxygen vacancies was 0.8 eV off. All those tests but the oxygen vacancies' had VASP's energies for the supercells, and not our DFT code's. The cells weren't relaxed again in our DFT code, which would usually change the energies only slightly."}, "notes": ["Only the nearest neighbours are listed, so longer bonds may be left out. In such a compound of Bi and Nb, HSE06's gap may be too wide as well as too narrow, and the levels' depths err with it. The edges' error also passes into the formation energies of charged states, and of those with a shallow or localised carrier.", "The remaining notes are on the crystal's structure and ground state.", "A real form can lie above another if it is made at high pressure or temperature. DFT can also misrank two forms, as r²SCAN puts rutile above anatase, and hcp Co above bcc.", "With spin–orbit coupling a gap in r²SCAN is usually too narrow, so it needn't be nearer the real one than the gap without."], "caution": "Some of these results are doubtful; see the notes after them.", "values": {"host_band_gap_eV": 3.84, "stable_charges": [1], "further_charges_may_be_stable": true, "transition_levels": [], "formation_energy_with_fermi_level_at_valence_band_top_eV": {"+1": -0.88}, "formation_energy_with_fermi_level_in_mid_gap_eV": 1.04, "growth_for_these_energies": {"favours_the_defect": "most", "chemical_potentials_from_elements_at_0_K_eV": {"Cl": -1.8, "O": -2.44}, "in_equilibrium_with": ["elemental Bi", "solid Nb₂O₅ from the Materials Project", "solid BiOCl from the Materials Project"]}}, "structure": {"cell": {"a": 5.543, "b": 7.651, "c": 7.973, "alpha": 77.79, "beta": 89.74, "gamma": 92.86}, "sites": [["Bi", "2i", 0.2169, 0.1667, 0.1264], ["Bi", "2i", 0.2651, 0.1219, 0.6282], ["Nb", "2i", 0.255, 0.6747, 0.1779], ["Nb", "2i", 0.2768, 0.6554, 0.6783], ["O", "2i", 0.0386, 0.8442, 0.6472], ["O", "2i", 0.0626, 0.4534, 0.7177], ["O", "2i", 0.0586, 0.894, 0.1765], ["O", "2i", 0.2011, 0.6704, 0.9515], ["O", "2i", 0.3434, 0.6808, 0.4472], ["O", "2i", 0.4209, 0.448, 0.2286], ["O", "2i", 0.4599, 0.1701, 0.8612], ["O", "2i", 0.4943, 0.104, 0.3219]], "relaxed_in": "r²SCAN", "starting_structure": "a measured one from the Crystallography Open Database"}, "ground_state": {"method": "r²SCAN", "program": "our DFT code", "energy_above_hull_meV_per_atom": 8, "magnetic_order": "none"}, "notes_on_the_results": {"notes": ["Charges from +1 to −1 were calculated, in a supercell of 72 atoms whose images lie 9.7 Å apart. There, at one mean-value k-point, away from Γ, VASP relaxed twelve defect structures with PBEsol, and then, with r²SCAN, the best at each charge that the defect held. A relaxation stops, often at its first step in the second functional, once it is predicted to gain under 4 meV more in the first or 8 meV in the second, and that gain is counted. One that runs out of steps may have up to 50 meV left. The size correction (after Kumagai and Oba) uses a static permittivity of 23 to 68 by axis. Of three sites it is on the one that is lowest at a charge of +1, by 0.04 and 0.59 eV in PBEsol. Its other charges were started only there, and on another site its levels may differ. Of the eight sites that O has, only three were calculated.", "Aligned by the mean electrostatic potential, HSE06's valence-band top lies 0.48 eV below r²SCAN's, and its conduction-band bottom 0.33 eV above r²SCAN's, whose gap is 3.03 eV with the supercell's settings. These values leave out spin–orbit coupling, which narrows the ground state's gap by 0.11 eV. Unless it is said below, a deep level stays put while those edges move, so its depth changes by that edge's shift.", "The formation energies and levels are from single points in our DFT code with r²SCAN, at the same k-point, on the structures that VASP relaxed: the perfect cell's and the defect's at a charge of +1, and also as the trapped electron distorts it. The elements' energies are our DFT code's too, as the chemical potentials are. The structures, the spins, the orbitals that decide which states count and the relaxation that follows a capture are VASP's. So are r²SCAN's own gap and band edges above, and the energy by which the perfect crystal traps a carrier, which therefore compares only roughly with the energies here.", "It isn't known whether the defect can turn negative.", "At a charge of +1, it has 1 Nb at 2.61 Å, 3 Bi at 2.70 to 2.87 Å and 8 O at 2.82 to 3.06 Å, where O had 1 Nb at 2.18 Å, 3 Bi at 2.19 to 2.78 Å and 7 O at 2.62 to 3.19 Å, and lies 0.3 Å off the site. At a charge of 0 the defect has the localised electron. 50% of its orbital is on one Nb, with 27% in all on three more Nb nearby. The first Nb's 5 bonds to O, of 1.85 to 2.21 Å, change by between −0.08 and +0.13 Å, and its bond to Cl, of 2.61 Å, lengthens by 0.02 Å.", "The following capture's numbers are only for information, and aren't settled, since the energy of one of its two charges isn't. At a charge of 0 the defect can capture a hole from the valence-band top, which frees 3.64 eV. The atoms then move, by 2.7 amu^½ Å in mass-weighted distance, and give 0.62 eV to phonons, so the emission peaks at 3.02 eV. Of that relaxation, 0.25 eV is the correction for the cell's size, mostly for the ions' polarisation beyond it. The motion and its forces are only those within the cell. By the forces that set off that motion, the phonons' mean energy is 68 meV, and so the Huang–Rhys factor is 9.1. That makes the band 0.48 eV wide at half its height in the cold, and 0.52 eV at 300 K. The two states' parabolas cross 3.7 eV up, which is the classical barrier to capture without light. Any error in HSE06's gap passes into these energies.", "At a charge of −1 the extra electrons spread widely from each of the search's usual starting structures that settled in PBEsol, whose conduction band lies too low. So four distorted starting structures were relaxed again at a k-point where that band lies 0.11 eV higher. None gave a settled structure with those electrons localised in the gap. A DX centre isn't ruled out.", "An electron traps itself beside it by 0.36 eV, and in the perfect crystal by perhaps 0.24 eV, both by VASP, so the defect hardly binds it, and the energy and levels at a charge of 0 aren't counted.", "These numbers aren't settled, and are only for information. With the Fermi level at the valence-band top, the formation energy came out at 2.75 eV at a charge of 0. A localised carrier's energy is from an orbital of the distorted cell without it, and moves with its band edge from r²SCAN to HSE06. Counted from the valence-band top, the runs put the level (+1/0) at 3.64 eV.", "Cl₂ and O₂ are taken as no richer than at 1000 K and 1 bar, and all else is at 0 K. With the Fermi level less than 0.88 eV above the valence-band top its energy is below zero, so it would form until it had pushed the Fermi level back. The supercell's shape and volume were held, and the strain around this Cl reaches its images, so the formation energies may be too high or too low.", "The remaining notes are on the crystal's structure and ground state.", "The crystal lies 8 meV per atom above another structure of this formula, a measured one (COD 1532718) in space group Pnna.", "Without spin–orbit coupling, a wide gap in r²SCAN of an oxide of Bi is typically within about 10% of the measured edge of absorption."]}, "run_times": {"this_property": ["Our DFT code, r²SCAN single point, 4 runs: from 16 s (24 atoms, 30 k-points) to 41 s (72 atoms, 1 k-point) on 4 vCPUs, summing to 2.2 min.", "Our DFT code, HSE06 single point with band energies (24 atoms, 18 k-points, bands at 1 k-point): 85 s on 16 vCPUs (AMD EPYC).", "Our DFT code, r²SCAN single point with band energies (24 atoms, 64 k-points, bands at 4 k-points): 11 s on 16 vCPUs (AMD EPYC).", "Our DFT code, r²SCAN single point with band energies (24 atoms, 64 k-points, bands at 13 k-points): 70 s on 4 vCPUs (Intel Xeon).", "Our DFT code, r²SCAN DFPT Γ-point phonons, permittivity and Born charges with their ground state (24 atoms, 30 k-points, further k-points of its own for the field's response): 92 s on 16 vCPUs (AMD EPYC).", "pydefect, finite-size charge corrections, 15 runs: 2 to 4 s each on 4 vCPUs, summing to 38 s.", "Its runs, timed or not, include those on the perfect crystal, and any on an element, but not those behind its hull of competing phases."]}}